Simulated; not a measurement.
{"step": "a step that breaks Si161–Si163 and Cl268–H269 and forms Hf46–Cl268, Hf49–O146, Si152–Cl268, Si161–O191 and Si163–H269, which the search gave in place of Si–Si + HCl → Si–Cl + H–Si", "site": "a vacancy of O", "place": "2.2 Å into the amorphous SiO₂ from interface 1, monoclinic HfO₂(001) under amorphous SiO₂", "stack": "monoclinic HfO₂(001) on amorphous SiO₂", "model": "The clean cell has 267 atoms and is 11.5 × 11.6 Å in the plane. It repeats 13 Å of monoclinic HfO₂ and 14 Å of amorphous SiO₂, with no vacuum. The periodic stack has 13 Å of monoclinic HfO₂(001), at its own lattice, and 14 Å of amorphous SiO₂, with two abrupt interfaces and no hydrogen. The glass was melted and quenched between the crystal's faces, with springs to keep the crystal whole, on the learned potential NEP89, and then annealed on the learned potential PET-MAD, while a restraint kept the layers from polarising along the normal. This one was chosen from 8 that r²SCAN relaxed, by their energies, gaps, built-in fields and odd coordinations. r²SCAN aged it by keeping whichever of 377 local disturbances lowered it, and relaxed its atoms and its period. It is one model of many possible local structures.", "method": "Plane-wave PAW DFT in our DFT code, with waves that fade out about a cutoff of 510 eV and end at 561, the one k-point (¼, ¼, ¼) and 0.01 eV of Gaussian smearing. A model of springs sketched routes for this step, with its possible partners and the sides from which they meet. PET-MAD and another learned potential followed those, and proposed 3 routes. The meta-GGA r²SCAN took a single point at each one's top, and relaxed the ends of each, with all atoms free in a fixed lattice. It ran a climbing-image nudged elastic band of five inner images on 1 of them. The screened hybrid HSE06 then relaxed that route's ends and band again. The values in the double range-separated hybrid HISS are single points on HSE06's structures. The values in r²SCAN+rVV10 and the GGA RPBE are single points on r²SCAN's structures. The periodic images of each stage's fitted dipole are removed by this study's own model of layered dielectrics. Every functional's start, top and end were solved with a search for lower electronic states. This is one step at one site of one model, and another mechanism can be lower. The energies have no vibrations, tunnelling or temperature.", "known_errors": "Against 10 measured activation energies of H₂'s reaction with dangling bonds and of the H's loss, with zero-point terms, HSE06 was 0.35 eV off on average (16% of their size). That missed our marks, but beat predicting no change between like cases. The others' mean misses were: HISS 0.36 eV (17%), r²SCAN 0.39 eV (18%). At the Si and Ge of a channel, its barriers counted from H₂ in the gas were on average 0.33 eV too low (21%), and its energies to free an H atom 0.48 eV too high (18%). Some of the measured barriers count from H₂ dissolved in the oxide, which could move that first error by 0.1 eV (6%) either way. Those are all in Si, SiGe, SiC or SiO₂, and no other material's, passivant's or step's energy was checked. In 162 cases drawn at random, a wider search from another seed found a top over 0.1 eV lower in r²SCAN for 11, by up to 1.05 eV (65% of its barrier). In 124 cases, VASP's r²SCAN barrier on the same structures differed by 0.01 eV on average (0.9%). A site alone was relaxed once from the clean stack's structure, with no search for lower forms. ", "notes": ["The path was begun for the named step, so a more direct one between these ends can be much lower.", "In HSE06 and r²SCAN the step between the relaxed ends differs from its name, as Si152–Cl268 also forms, Si161–O191 also forms, Si163–H269 also forms, Si163–Cl268 is parted at both ends and Si161–H269 is parted at both ends.", "In HSE06 and r²SCAN no part of the molecule ends on the bond's own Si161.", "HSE06's band came to another top than r²SCAN's, with an atom over 0.7 Å away. So their barriers differ by the route as well as by the functional, and the top's vibrations aren't those of HSE06's.", "An H lies between its bonds at only one of HSE06's and r²SCAN's tops. So r²SCAN's zero-point terms may not suit the hybrids' barriers, and neither the hybrids' rates nor an isotope ratio is given."], "conventions": "The reaction energy is the end's less the start's. Each is this route's own local minimum, with the reactants or the products side by side, and their lowest form can lie well under it. Atoms keep their numbers in the clean stack, but for added ones and the site's own H, which follow those, and z runs across the layers. Each near atom is given in one periodic image, so a bond may cross the cell's edge. An IAO charge is an atom's charge in our DFT code's intrinsic atomic orbitals.", "bonds_in_HSE06": {"broken": ["Si161–Si163", "Cl268–H269"], "formed": ["Hf46–Cl268", "Hf49–O146", "Si152–Cl268", "Si161–O191", "Si163–H269"]}, "barrier_eV": {"HSE06": 1.0, "HISS": 1.07, "r²SCAN": 1.35, "r²SCAN+rVV10": 1.32, "RPBE": 1.74}, "reverse_barrier_eV": {"HSE06": 3.16, "HISS": 3.56, "r²SCAN": 3.5, "r²SCAN+rVV10": 3.53, "RPBE": 2.91}, "reaction_energy_eV": {"HSE06": -2.16, "HISS": -2.5, "r²SCAN": -2.15, "r²SCAN+rVV10": -2.22, "RPBE": -1.17}, "eV over the neutral site alone and HCl in the gas": {"start": {"HSE06": 0.0, "HISS": -0.06, "r²SCAN": -0.23, "r²SCAN+rVV10": -0.51, "RPBE": 0.38}, "top": {"HSE06": 0.99, "HISS": 1.01, "r²SCAN": 1.13, "r²SCAN+rVV10": 0.81, "RPBE": 2.13}, "end": {"HSE06": -2.16, "HISS": -2.55, "r²SCAN": -2.37, "r²SCAN+rVV10": -2.73, "RPBE": -0.79}}, "agreement_of_the_functionals": {"all_give_the_reaction_energy_one_sign": true}, "paths": {"HSE06": {"distance_along_it_angstrom": [0.0, 1.9, 4.35, 6.68, 9.16, 11.91, 14.31], "uncorrected_energy_eV": [0.0, 1.01, 0.59, -0.61, -1.68, -1.99, -2.17], "lengths_angstrom": {"Hf46–Cl268": [4.97, 4.96, 4.75, 5.06, 3.54, 2.74, 2.64], "Hf49–O146": [3.11, 2.75, 2.52, 2.44, 2.53, 2.56, 2.47], "Si152–Cl268": [3.94, 3.98, 3.72, 4.06, 2.11, 2.16, 2.25], "Si161–Si163": [2.37, 2.9, 3.61, 3.76, 3.84, 3.87, 3.99], "Si161–O191": [3.17, 1.95, 1.71, 1.71, 1.72, 1.71, 1.7], "Si161–H269": [2.79, 2.89, 3.43, 3.11, 3.15, 2.89, 3.35], "Si163–Cl268": [4.38, 4.21, 3.49, 4.72, 3.94, 3.22, 3.18], "Si163–H269": [3.49, 3.43, 2.14, 1.46, 1.45, 1.43, 1.44], "Cl268–H269": [1.31, 1.3, 1.4, 3.83, 2.69, 2.15, 2.39]}}, "r²SCAN": {"distance_along_it_angstrom": [0.0, 2.69, 4.62, 6.62, 8.59, 11.04, 13.43], "uncorrected_energy_eV": [0.0, 1.36, -0.56, -1.03, -1.73, -2.03, -2.15], "lengths_angstrom": {"Hf46–Cl268": [5.0, 4.66, 5.09, 4.11, 3.34, 2.73, 2.64], "Hf49–O146": [3.12, 3.01, 2.56, 2.48, 2.54, 2.55, 2.47], "Si152–Cl268": [3.95, 3.52, 3.91, 2.63, 2.1, 2.18, 2.26], "Si161–Si163": [2.38, 2.81, 3.73, 3.76, 3.87, 3.84, 3.99], "Si161–O191": [3.15, 2.9, 1.72, 1.72, 1.72, 1.71, 1.71], "Si161–H269": [2.79, 2.24, 3.04, 3.11, 3.14, 2.82, 3.36], "Si163–Cl268": [4.36, 3.25, 4.05, 4.5, 3.66, 3.24, 3.18], "Si163–H269": [3.49, 1.73, 1.46, 1.46, 1.45, 1.42, 1.44], "Cl268–H269": [1.32, 1.71, 3.11, 3.38, 2.5, 2.18, 2.41]}}}, "hydrogen's_vibrations_in_r²SCAN": {"moving_atoms_with_all_others_held": ["H269"], "harmonic_modes_per_cm": {"start": [510, 688, 2370], "top": ["711i", 986, 1215], "end": [864, 941, 2414]}, "zero_point_energy_to_add_eV": {"barrier": {"H": -0.085, "D": -0.06}, "reverse_barrier": {"H": -0.125, "D": -0.088}, "reaction_energy": {"H": 0.04, "D": 0.029}}}, "rates": {"about": "Estimates as (kT/h) exp(−barrier/kT), with any zero-point term above, and with no entropy or tunnelling. They are for atoms that already lie as at that end, so the supply of a reactant isn't in them. A barrier under 0.15 eV has none, nor has a path with no top between its ends, or an end that is held or that lies over a dip. The isotope ratio is from the harmonic partition functions of the modes above. An error of 0.1 eV is a factor of 18 at 125 °C, and of 6 at 400 °C.", "forward at 125 °C": {"log10_per_second": {"r²SCAN": -3.1, "r²SCAN+rVV10": -2.7, "RPBE": -8.0}}, "forward at 400 °C": {"log10_per_second": {"r²SCAN": 3.7, "r²SCAN+rVV10": 3.9, "RPBE": 0.8}}, "reverse at 125 °C": {"log10_per_second": {"r²SCAN": -29.8, "r²SCAN+rVV10": -30.2, "RPBE": -22.3}}, "reverse at 400 °C": {"log10_per_second": {"r²SCAN": -12.1, "r²SCAN+rVV10": -12.3, "RPBE": -7.7}}}, "electrons_in_HSE06": {"gap of monoclinic HfO₂, eV": 5.68, "start": {"iao_charges": {"Cl268": -0.29, "H269": 0.24, "Si163": 1.34, "Si161": 1.32}, "localised orbitals over the valence edge of monoclinic HfO₂": [{"eV": 0.52, "spin": "both", "filling": 1.0, "largest_shares": {"Cl268": 0.77}}, {"eV": 1.39, "spin": "both", "filling": 1.0, "largest_shares": {"Si163": 0.27, "Si161": 0.21, "O267": 0.11, "O249": 0.1}}]}, "top": {"iao_charges": {"Cl268": -0.27, "H269": 0.24, "Si163": 1.04, "Si161": 1.52}, "localised orbitals over the valence edge of monoclinic HfO₂": [{"eV": 0.54, "spin": "both", "filling": 1.0, "largest_shares": {"Cl268": 0.78}}, {"eV": 3.01, "spin": "both", "filling": 1.0, "largest_shares": {"Si163": 0.46, "Si161": 0.1, "O202": 0.09, "O249": 0.07}}]}, "end": {"iao_charges": {"Cl268": -0.29, "H269": -0.16, "Si163": 1.55, "Si161": 1.71}, "localised orbitals over the valence edge of monoclinic HfO₂": [{"eV": 0.44, "spin": "both", "filling": 1.0, "largest_shares": {"Cl268": 0.37, "H269": 0.23, "O240": 0.09}}]}}, "ends_in_HSE06": {"start": [{"atom": "Cl268", "bonds_angstrom": {"H269": 1.311}}, {"atom": "H269", "bonds_angstrom": {"Cl268": 1.311}}, {"atom": "Si163", "bonds_angstrom": {"O240": 1.625, "O197": 1.625, "O202": 1.667, "Si161": 2.368}, "bond_angles_degrees": [89.0, 106.4, 106.4, 108.5, 118.9, 124.2]}, {"atom": "Si161", "bonds_angstrom": {"O149": 1.655, "O146": 1.723, "O267": 1.766, "O249": 1.879, "Si163": 2.368}}], "end": [{"atom": "Cl268", "bonds_angstrom": {"Si152": 2.248, "Hf46": 2.638}, "bond_angles_degrees": [83.5]}, {"atom": "H269", "bonds_angstrom": {"Si163": 1.442}}, {"atom": "Si163", "bonds_angstrom": {"H269": 1.442, "O197": 1.608, "O240": 1.616, "O202": 1.639}, "bond_angles_degrees": [103.8, 108.0, 108.9, 109.5, 113.1, 113.7]}, {"atom": "Si161", "bonds_angstrom": {"O267": 1.659, "O249": 1.694, "O191": 1.704, "O149": 1.71, "O146": 1.792}}]}, "near_atoms_in_HSE06_angstrom": {"start": {"H269": [-0.15, -0.06, 0.27], "Cl268": [-0.82, 1.05, 0.42], "O267": [0.63, -1.52, -0.05], "O149": [-0.01, -0.95, -2.45], "Si161": [-0.16, -2.26, -1.45], "Si178": [2.1, -1.94, 0.46], "O235": [0.98, 0.33, 3.06], "O136": [2.64, -1.16, 1.74], "O240": [-1.73, -2.53, 1.63], "Si163": [-1.56, -3.25, 0.18], "O237": [-3.86, 0.19, -0.46], "O227": [-2.4, 0.26, -2.94], "O215": [2.06, -3.54, 0.78], "O242": [3.05, -1.65, -0.79], "O191": [2.27, -1.86, -3.43], "O146": [0.97, -3.55, -1.6], "O249": [-1.09, -3.06, -2.87], "Si152": [-3.78, 0.3, -2.07], "O260": [-1.58, 3.99, -0.16], "Si170": [-1.97, -2.41, 3.21], "Hf46": [-1.37, -1.34, -3.9], "Hf44": [1.82, -0.19, -4.21], "O202": [-0.43, -4.46, 0.38], "Si184": [1.07, -4.39, -0.19], "O140": [-1.99, 3.23, 2.56], "O197": [-3.0, -3.95, -0.15], "O233": [-4.82, -0.74, -2.84], "O122": [-3.15, -2.07, -4.51], "Hf49": [3.18, -3.53, -3.78], "Si155": [-3.83, -5.33, 0.1]}, "top, those over 0.1 Å from the start": {"H269": [0.0, 0.0, 0.0], "Cl268": [-0.7, 1.03, 0.37], "O267": [1.06, -1.36, -0.5], "O149": [0.08, -0.65, -2.69], "Si161": [0.48, -2.12, -1.91], "Si178": [2.19, -2.05, 0.44], "O240": [-1.56, -2.56, 1.55], "Si163": [-1.52, -3.08, -0.04], "O237": [-3.78, 0.26, -0.44], "O215": [1.75, -3.54, 0.9], "O242": [3.42, -2.18, -0.57], "O191": [2.02, -1.93, -3.1], "O146": [1.23, -3.67, -1.65], "O249": [-0.64, -2.94, -3.01], "Si170": [-1.88, -2.41, 3.11], "Hf44": [1.69, -0.2, -4.15], "O202": [-0.58, -4.5, 0.06], "Si184": [0.99, -4.45, -0.22], "O140": [-1.96, 3.33, 2.53], "O197": [-3.03, -3.76, -0.22], "Hf49": [3.1, -3.52, -3.67], "Si155": [-3.77, -5.18, 0.08]}, "end, those over 0.1 Å from the start": {"H269": [-1.38, -2.21, 0.3], "Cl268": [-2.75, -1.78, -1.61], "O267": [0.78, -1.71, -0.57], "O149": [0.3, -0.63, -2.77], "Si161": [0.88, -2.13, -2.18], "Si178": [2.1, -1.9, 0.35], "O235": [0.84, 0.53, 3.08], "O136": [2.21, -1.09, 1.71], "O240": [-1.52, -3.55, 2.29], "Si163": [-1.49, -3.6, 0.68], "O237": [-3.87, 0.54, -0.46], "O227": [-2.33, 0.43, -3.1], "O215": [2.17, -3.48, 0.73], "O242": [3.23, -1.42, -0.66], "O191": [2.18, -1.9, -3.26], "O146": [1.64, -3.71, -1.8], "O249": [-0.43, -2.95, -2.86], "Si152": [-3.67, 0.21, -2.08], "Si170": [-1.99, -2.61, 3.51], "Hf44": [1.74, -0.1, -4.26], "O202": [-0.21, -4.43, 0.08], "Si184": [1.34, -4.38, -0.32], "O140": [-1.99, 2.93, 2.42], "O197": [-2.83, -4.31, 0.15], "Hf49": [3.24, -3.61, -3.69], "Si155": [-3.9, -5.53, 0.14]}}, "other_routes_in_r²SCAN": ["Its end relaxed to quite another structure.", "Its end relaxed to quite another structure."], "run_times": ["r²SCAN relaxation in our DFT code (267 atoms): 128 s on 16 vCPUs (AMD EPYC).", "r²SCAN single point with a search for lower states in our DFT code, 5 runs (266 to 268 atoms): 174 to 362 s each on 32 vCPUs (AMD EPYC, Intel Xeon).", "sketches of the reaction's routes from a model of springs: 5 s on 2 vCPUs (Intel Xeon).", "searches for saddles and their ends with a learned potential, and not DFT (268 atoms): 51 s on one shared H100.", "r²SCAN single point in our DFT code, 3 runs (268 atoms): 81 to 192 s each on 16 vCPUs (AMD EPYC, Intel Xeon).", "r²SCAN relaxation of a reaction's end in our DFT code, 7 runs (266 to 268 atoms): 303 to 2,241 s each on 16 vCPUs (AMD EPYC, AMD EPYC 9755, Intel Xeon, Intel Xeon Platinum 8259CL).", "search of the reaction's routes with the learned potential PET-MAD (268 atoms): 1,094 s on 16 vCPUs (AMD EPYC).", "r²SCAN elastic band in our DFT code (268 atoms): 1,122 s on 32 vCPUs (AMD EPYC).", "HSE06 relaxation in our DFT code (267 atoms): 445 s on 32 vCPUs (AMD EPYC).", "HSE06 single point with a search for lower states in our DFT code (267 atoms): 61 s on one H200.", "HSE06 relaxation of a reaction's end in our DFT code, 2 runs (268 atoms): 587 to 696 s each on 32 vCPUs (AMD EPYC, Intel Xeon).", "HSE06 elastic band in our DFT code (268 atoms): 263 s on one H100.", "HSE06 single point with a search for lower states in our DFT code, 4 runs (266 to 268 atoms): 64 to 67 s each on one H100.", "HSE06 relaxation of a reaction's end in our DFT code (266 atoms): 26 s on one H100.", "HISS single point with a search for lower states in our DFT code, 4 runs (266 to 268 atoms): 83 to 88 s each on one H100.", "HISS single point with a search for lower states in our DFT code (267 atoms): 89 s on one H200.", "RPBE single point with a search for lower states in our DFT code, 5 runs (266 to 268 atoms): 87 to 244 s each on 32 vCPUs (AMD EPYC, AMD EPYC 9755, Intel Xeon).", "r²SCAN+rVV10 single point with a search for lower states in our DFT code, 5 runs (266 to 268 atoms): 150 to 463 s each on 32 vCPUs (AMD EPYC, Intel Xeon).", "r²SCAN displacements of hydrogen in our DFT code, 3 runs (268 atoms): 255 to 588 s each on 16 vCPUs (AMD EPYC, Intel Xeon)."]}